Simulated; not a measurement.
{"formula": "K2Pd3As", "space_group": "R-3m", "property": "relaxed structure and formation energy", "method": {"name": "r²SCAN", "program": "dft", "known_error": "On alloys and other crystals with few anions or none in our tests, it missed measured formation enthalpies by 0.05 eV per atom and volumes by 1.5% on average. Its competing phases and elements may have used any of our builds. Put on one zero, their energies agreed within 0.13 meV per atom in nine of ten, but about one magnetic run in fifty ended in another state."}, "notes": ["A learned potential took the relaxation's first steps, and DFT finished it. No distortion of lower symmetry was looked for, except any that an order of spins or orbitals brings, so the crystal may be unstable against one.", "The hull is built from a list of measured and predicted phases of these elements, in the same method. Most of those were relaxed by a learned potential and then loosely by DFT, which in a few left the potential's cell as it was.", "In our tests the cohesive energies of 22 transition metals missed by 0.4 eV per atom on average, and a compound carries its elements' errors in proportion.", "The states at the Fermi level are averaged over about 0.1 eV.", "The formation energy is relative to bcc K, fcc Pd (ferromagnetic in r²SCAN, unlike the real metal; the moments lower that metal by about 10 meV per Pd atom) and black As (not its usual form).", "Our list of phases has no other structure of this formula, so none was compared."], "structure": {"cell": {"a": 5.774, "c": 12.281}, "sites": [["K", "6c", 0, 0, 0.378], ["Pd", "9d", 0.5, 0, 0.5], ["As", "3a", 0, 0, 0]], "relaxed_in": "r²SCAN", "before_relaxation": {"source": "a calculated one from the Alexandria database", "space_group": "R-3m", "cell": {"a": 5.845, "c": 12.39}, "sites": [["K", "6c", 0, 0, 0.3778], ["Pd", "9d", 0.5, 0, 0.5], ["As", "3a", 0, 0, 0]]}}, "values": {"formation_energy_eV_per_atom": -0.338, "energy_above_hull_meV_per_atom": 0, "cohesive_energy_eV_per_atom": 3.15, "band_gap_eV": 0.0, "states_at_fermi_level_per_eV_per_atom": 0.23, "unenhanced_sommerfeld_coefficient_mJ_per_K2_per_mol_of_atoms": 0.53, "density_g_per_cm3": 6.64, "volume_Å3_per_atom": 19.7, "magnetic_order": "none", "dimensions_of_bonding": 3, "is_polar": false, "nearest_neighbours_Å": {"Pd–As": 2.64, "K–K": 3.0}, "neighbours": {"K": "4 K (1 at 3.00 and 3 at 3.51 Å), 9 Pd (3 at 3.08 and 6 at 3.25 Å) and 3 As at 3.38 Å", "Pd": "2 As at 2.64 Å, 4 Pd at 2.89 Å and 6 K (2 at 3.08 and 4 at 3.25 Å)", "As": "6 Pd at 2.64 Å and 6 K at 3.38 Å [AsPd₆K₆ icosahedron]"}, "lowest_mixture_of_other_formulas": [{"formula": "K3Pd3As2", "space_group": "R-3m", "share_of_atoms": 0.667, "formation_energy_eV_per_atom": -0.486, "structure_is_from": "OQMD"}, {"formula": "KPd2", "space_group": "Fd-3m", "share_of_atoms": 0.25, "formation_energy_eV_per_atom": -0.049, "structure_is_from": "Alexandria"}, {"formula": "Pd", "share_of_atoms": 0.083}], "energy_above_that_mixture_meV_per_atom": -2}, "notes_on_the_results": {"notes": ["The relaxed crystal is itself among the listed phases, one from Alexandria.", "No lower state came from starting with parallel spins."]}, "run_times": {"relaxation_and_ground_state": ["The learned potential PET-MAD, first guess at the structure, which DFT may not use (6 atoms): 19 s on 4 vCPUs (AMD EPYC).", "r²SCAN single point, 5 runs (6 atoms): from 8 s (7×7×7 k-mesh, light settings) to 14 s (7×7×7 k-mesh, spin-polarised, light settings) on 4 vCPUs (Intel Xeon), summing to 58 s.", "r²SCAN relaxation (6 atoms, 7×7×7 k-mesh, 4 steps): 14 s on 4 vCPUs (Intel Xeon).", "r²SCAN single point with band energies (6 atoms, 500 k-points, bands at 247 k-points): 31 s on 4 vCPUs (Intel Xeon).", "Together these used 8.1 vCPU-minutes."]}}